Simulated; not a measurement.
{"fragment": "MoO2Br2", "formula": "MoO2Br2", "covered_by": "NH*, 14 in the cell, or 12.6 a nm²", "face": "Mo(321)", "about": "Part of a network of reactions for the thermal atomic layer deposition of Mo on itself. The slab was cut from the crystal at rev-vdW-DF2's lattice (a = 3.149 Å), and is 8.2 Å thick, with its lowest 45% of atoms held. It has narrow (110) terraces, between close-packed steps. In rev-vdW-DF2's tests of this slab with Cl, CO and an adatom, a finer k-mesh than the energies' moved an energy of adsorption by up to 0.02 eV (0.9%), a wider cell (where the site was the same) by 0.010 eV (0.5%), and more held layers by 0.007 eV (0.4%), where the percentages are of those energies' mean size.", "method": "Plane-wave PAW DFT in our DFT code. rev-vdW-DF2 made the structures and vibrations, from starts that learned potentials proposed, and r²SCAN+rVV10, optB88-vdW and RPBE are single points on those structures. optB88-vdW is close kin to rev-vdW-DF2, so their agreement shows little. RPBE has no dispersion, so it binds large fragments too weakly, to the slab and to each other. A star marks what is adsorbed. Energies are electronic, with no zero-point energy unless they say so. PET-MAD ran with D3 dispersion. The slab is Mo66, with its lowest 30 atoms held, in a cell of 1.11 nm² by 25 Å, with a dipole correction. Its k-mesh is 2×2 shifted for structures and 3×3 for energies, which are extrapolated from a Gaussian smearing of 0.2 eV. Each energy had a search for lower electronic states. rev-vdW-DF2's also tested for a magnet, and the other methods have spin only where it found one. In a bond or a structure the slab's atoms are marked (s) and the layer's (l), and z is from the slab's highest atom under the layer alone. Atoms count as bonded within 1.22 times the sum of their covalent radii plus 0.1 Å, and hollows of different stacking aren't told apart. Wavenumbers are with the slab held still, so by the reduced mass the stretch of a bond to one of its atoms is too low, by up to about half where that atom is much the lighter. The layer is held still too, so the stretch of a heavy atom's bond to one of its light atoms can be several times too low. The layer's copies are spectators, and whatever the equation names is added to them. Every structure has that same count, which stay whole on the slab but are arranged anew, and its energy is taken against the layer alone, as its own search arranged it, which needn't be the lowest way. What is added can squeeze the spectators into the rest of a small cell, which can cost more than on a wide face at this coverage. Only a metal atom that is added, bare or in a complex, may bond to spectators, and not if one of its ligands is their like. Any other bond to one counts as another species, and so as another step. Whether such a layer would form, or last at a process's temperature, isn't tested here.", "the_layer_alone_in_rev-vdW-DF2": {"copies_by_their_bonds": {"N to 3 Mo": 6, "N to 4 Mo": 6, "N to 2 Mo": 2}}, "known_errors": ["Against 9 binding energies of H, O and small molecules on Ru, Rh and Ir, derived from measurements, the mean absolute error was 0.33 eV (29% of the mean size) in rev-vdW-DF2, 0.49 (43%) in r²SCAN+rVV10, 0.33 (29%) in optB88-vdW and 0.29 (25%) in RPBE. In rev-vdW-DF2, all of them were too strong. RPBE's error is mostly that of NH₃ and two alkanes, which it binds too weakly or not at all. In rev-vdW-DF2, 7 differences between them of over 0.2 eV (0.61 on average) were 25% off, and 100% had the right sign. So rev-vdW-DF2 missed our pass mark (0.2 eV and 25%, with differences under 50% off and 85% right in sign). Trends between faces are barely tested. No measured case had a halogen, a precursor or a large ligand, or was on Mo or a compound.", "In all 26 whole reactions that were checked against tabulated enthalpies (of metal halides, carbonyls and RuO₄), all four methods put the way from the gaseous precursor to the film too far uphill, by a mean 1.6 to 1.9 eV a molecule (47% to 57% of the mean size). Their spread doesn't show this error, and how it's shared among the steps is unknown.", "That check is of clean faces. Among spectators only two values were checked, water's binding among O on Ru and CO's barrier to burning among O on Rh (with 0.44 of a layer, against the measured 0.5), and the mean absolute error was 0.18 eV (20% of the mean size) in rev-vdW-DF2, 0.33 (37%) in r²SCAN+rVV10, 0.18 (21%) in optB88-vdW and 0.27 (30%) in RPBE. These are too few for a pass.", "A lower arrangement may exist. A fragment that is no step's reactant has seldom had such a start.", "Of 161 random states and tops on covered faces, a search twice as long from another seed found one lower by over 0.1 eV for 29 (18%), by 1.12 eV at most, and only a higher one for 25. It found one for 1 of the 2 that had none.", "In 14 random cases with no spin in the narrower cells, VASP's r²SCAN+rVV10 gave the saddles' heights over their two ends within 0.008 eV of this program's on average (1.0% of their mean size), and 0.04 eV at worst."], "search": "The learned potential PET-MAD relaxed 56 starts, and then 32 changes to the lowest. The starts brought the free molecule down onto the layer or into a hole in it, or took its poses from the clean face, so a lower form may lie behind a barrier. Some were set aside, as two spectators came within bonding distance (19 starts); it broke up (4 starts). Another learned potential relaxed the lowest again. DFT relaxed 2 of the proposed structures.", "reaction": "MoO2Br2(g) → MoO2Br2*", "its_energy_eV": {"covered": {"rev-vdW-DF2": -3.64, "r²SCAN+rVV10": -4.15, "optB88-vdW": -3.68, "RPBE": -1.91, "range": "2.24 eV, 67% of their mean size (0.51 eV without RPBE)", "signs": "agree"}, "clean": {"rev-vdW-DF2": -6.47, "r²SCAN+rVV10": -7.16, "optB88-vdW": -6.38, "RPBE": -4.41}}, "rise_from_the_clean_face_eV": {"rev-vdW-DF2": 2.83, "r²SCAN+rVV10": 3.0, "optB88-vdW": 2.7, "RPBE": 2.51, "range": "0.49 eV, 18% of their mean size (0.30 eV without RPBE)", "signs": "agree"}, "entrance": "PET-MAD pressed the molecule through the layer onto the slab and lifted it off in several ways, and DFT relaxed only the highest point of the lowest one or two, with the height of its centre held and springs that keep its bonds from stretching far, which can raise it. A point whose layer then moved by over 0.8 Å is passed over, so the easiest way in may be lower. It lay 4.3 Å from the slab, and at -0.85 eV against the free molecule in rev-vdW-DF2. So no clear barrier over the gas was seen, but the potential may hide one further in.", "in_rev-vdW-DF2": {"bonded": "Mo to 2 Mo; Br to 2 Mo (×2)", "bonded_on_the_clean_face": "Mo to 6 Mo; Br to 3 Mo; Br to 1 Mo; O to 2 Mo (×2)", "bonds_to_the_slab_Å": {"Mo1–Mo(s)": [2.75, 2.76], "Br2–Mo(s)": [2.62, 2.79], "Br3–Mo(s)": [2.8, 2.86]}, "own_bonds_Å": {"Mo1–Br2": 3.1, "Mo1–Br3": 2.53, "Mo1–O4": 1.76, "Mo1–O5": 1.73}, "bader_charge_e": -1.16, "bader_charges_e": {"Mo1": 1.64, "Br2": -0.49, "Br3": -0.47, "O4": -0.96, "O5": -0.89}, "work_function_eV": {"the_layer_alone": 3.3, "with_it": 4.54}, "wavenumbers_cm-1": "63 73 78 85 95 116 135 137 168 188 197 227 268 831 899", "to_the_nearest_spectators_Å": ["O4–H(l) 2.38", "Mo1–H(l) 2.79", "Br3–H(l) 2.94"], "structure_Å": "Mo1 0.00 0.00 2.32; Br2 2.22 -2.15 2.16; Br3 -1.86 1.72 2.36; O4 1.44 1.00 2.54; O5 -0.63 -1.24 3.35; Mo(s) -1.30 0.45 -0.07; Mo(s) 0.66 -1.34 -0.01; Mo(s) 2.73 -3.32 -0.13; Mo(s) -3.35 2.35 0.01; H(l) 2.88 2.60 1.53; H(l) 2.27 0.53 0.78; H(l) -1.71 4.19 0.78"}, "doubts": ["Some of these results are doubtful; see the notes after them."], "notes_on_the_results": {"doubts": ["On PET-MAD 7 of 56 starts of MoO2Br2* broke up, so it may split where it reaches the slab, as most of those starts put it in a ready hole in the layer. Its state is only the lowest that stayed whole.", "In MoO2Br2* one Mo–Br bond is 3.10 Å, against another's 2.53, so that ligand has nearly left.", "In rev-vdW-DF2 1 of 5 starts of MoO2Br2* on the clean face didn't stay as they were. The lowest of those became MoO2Br* + Br*, 0.12 eV below the given state, which may be short-lived.", "On PET-MAD 83 of 112 starts of MoO2Br2* on the clean face broke up, so it may split as it lands. Its state is only the lowest that stayed whole."]}, "run_times": ["a search for a fragment's layers with the learned potential PET-MAD (114 atoms): 2,376 s on 16 vCPUs (AMD EPYC).", "anneals by molecular dynamics, and relaxations with a learned potential, and not DFT (94 atoms): 99 s on one shared H100.", "relaxations with a learned potential, and not DFT, 2 runs (94 to 99 atoms): 1 s each on one shared H100.", "rev-vdW-DF2 relaxation of a slab in our DFT code, 6 runs (94 to 99 atoms): 85 to 273 s each on 16 vCPUs (AMD EPYC, Intel Xeon).", "rev-vdW-DF2 single point on a slab in our DFT code, with a search for lower electronic states, 6 runs (94 to 99 atoms): 27 to 463 s each on 16 vCPUs (AMD EPYC, Intel Xeon).", "a search for a fragment's poses with the learned potential PET-MAD (71 atoms): 907 s on 16 vCPUs (Intel Xeon).", "a search for a fragment's poses among spectators with the learned potential PET-MAD (99 atoms): 1,427 s on 16 vCPUs (Intel Xeon).", "r²SCAN+rVV10 single point on a slab in our DFT code, with a search for lower electronic states, 4 runs (94 to 99 atoms): 178 to 9,329 s each on 16 vCPUs (AMD EPYC, Intel Xeon).", "optB88-vdW single point on a slab in our DFT code, with a search for lower electronic states, 4 runs (94 to 99 atoms): 66 to 614 s each on 16 vCPUs (AMD EPYC, Intel Xeon).", "RPBE single point on a slab in our DFT code, with a search for lower electronic states, 4 runs (94 to 99 atoms): 43 to 364 s each on 16 vCPUs (AMD EPYC).", "rev-vdW-DF2 force constants of an adsorbate by finite differences in our DFT code (99 atoms): 468 s on 16 vCPUs (AMD EPYC).", "rev-vdW-DF2 relaxation with a molecule's height held in our DFT code, with the learned potential PET-MAD choosing the steps, 2 runs (99 atoms): 261 to 448 s each on 16 vCPUs (AMD EPYC)."]}